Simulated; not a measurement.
{"formula": "CsVOF3", "space_group": "Pbam", "property": "lattice thermal conductivity", "of": {"temperature_K": 300}, "method": {"name": "the phonons' Boltzmann equation with three-phonon, four-phonon and isotope scattering but none by spins, and wave-like tunnelling between branches, on forces from r²SCAN+U", "program": "The DFT code, and phono3py 4.13, with our own scripts for the force constants, the four-phonon rates and the isotopes' scattering", "known_error": "In our test of r²SCAN near 300 K on 7 crystals with such strongly damped phonons, it was typically a factor of 1.4 from the measured value, and mostly too low. None of those was a metal or a magnet, or held hydrogen. Our first tests had four-phonon rates from the quartic constants alone. With this record's method, on r²SCAN's or r²SCAN+rVV10's forces from the DFT code, 68 crystals' conductivities near 300 K lay a median of 12% above their measured values, and missed them by a factor of 1.3 on average. Most of those have no molecular ion."}, "notes": ["The conductivity is a mean over directions, for the perfect lattice as it is at 0 K, whether or not that survives to this temperature.", "The force constants were fitted to the forces in 30 randomly displaced supercells, with Born charges found by perturbation theory with PBEsol+U, on the crystal as relaxed in that, with a U of 2.4 eV on V.", "The strongest bonds set the cubic forces' share, which says little of a loosely held atom.", "The carriers' medians are weighted by the heat that each mode carries, and that of the free path needn't be the product of the other two. These medians follow whichever modes still carry the heat, so more scattering can raise them.", "The carriers' speed along a direction is only its part that way, and the figures that name no direction are of the mean.", "Branches are counted from the lowest at each wavevector.", "The phonons' mesh has 325 wavevectors, and a listed mode's share of the heat is that of all its equivalent wavevectors together. The modes nearest Γ also stand for the longer waves that the mesh misses, so their shares, and those of the lowest frequencies, depend on the mesh.", "Tunnelling between branches is in the conductivity, and is left out of the shares of the heat and of the medians.", "An element's sites are numbered in the order in which the structure lists them.", "The heat capacity and the diffusivity too are the vibrations' alone.", "Wavevectors q are in the reciprocal axes of the conventional cell.", "The remaining notes are on the crystal's structure and ground state.", "In our tests on five chlorides and bromides, the gap in r²SCAN with a U was up to 1.5 eV too narrow. We have tested no fluoride, whose gap may be several eV too narrow.", "r²SCAN+U can choose the wrong magnetic order, or give one to a crystal that really has none.", "A U can give moments to a compound with one d electron that really has none, as it does the metal SrVO₃, and VO₂, whose ions really pair."], "caution": "Some of these results are doubtful; see the notes after them.", "structure": {"cell": {"a": 9.118, "b": 11.584, "c": 3.909}, "sites": [["Cs", "4g", 0.007, 0.1981, 0], ["V", "4h", 0.1777, 0.5317, 0.5], ["O", "4h", 0.165, 0.9703, 0.5], ["F", "4g", 0.1517, 0.5455, 0], ["F", "4h", 0.0451, 0.3999, 0.5], ["F", "4h", 0.2245, 0.6898, 0.5]], "relaxed_in": "r²SCAN+U (U = 1 eV on V)", "starting_structure": "a measured one from the Crystallography Open Database"}, "values": {"conductivity_W_per_m_K": 1.2, "conductivity_by_axis_W_per_m_K": {"a": 0.73, "b": 0.6, "c": 2.4}, "isotopically_pure_conductivity_W_per_m_K": null, "conductivity_in_100_nm_grains_W_per_m_K": 1.2, "conductivity_by_axis_within_one_100_nm_grain_W_per_m_K": {"a": 0.65, "b": 0.51, "c": 2.3}, "frequency_below_which_heat_is_carried_in_100_nm_grains_cm-1": {"50%": 106, "90%": 406}, "percent_of_heat_by_the_lowest_three_branches_in_100_nm_grains": 27, "lattice_thermal_diffusivity_mm2_per_s": 0.62, "isochoric_heat_capacity_MJ_per_m3_K": 2.01, "heat_carriers": {"median_free_path_nm": 2.7, "median_speed_km_per_s": 1.9, "median_lifetime_ps": 1.4, "percent_of_heat_capacity_that_carries_half_the_heat": 5.7}, "heat_carriers_along_the_best_direction": {"median_speed_km_per_s": 2.0, "median_lifetime_ps": 0.79, "percent_of_heat_capacity_that_carries_half_the_heat": 4.5}, "heat_carriers_along_the_worst_direction": {"median_speed_km_per_s": 1.3, "median_lifetime_ps": 8.0, "percent_of_heat_capacity_that_carries_half_the_heat": 0.24}, "frequency_below_which_heat_is_carried_cm-1": {"50%": 83, "90%": 405}, "percent_of_heat_by_frequency_cm-1": {"0 to 100": 53, "100 to 200": 15, "200 to 300": 7, "300 to 400": 15, "400 to 500": 4, "500 to 600": 4, "over 600": 3}, "percent_of_heat_by_branch": {"1": 12, "2": 10, "3": 11, "4": 2, "5": 2, "6": 1, "7 to 72": 63}, "modes_that_carry_the_most_heat": [{"branch": 3, "at": "q = (0, 1/5, 0)", "equivalent_wavevectors": 2, "frequency_cm-1": 17, "speed_km_per_s": 2.8, "lifetime_ps": 29, "percent_of_heat": 2.2}, {"branch": 3, "at": "q = (1/5, 0, 0)", "equivalent_wavevectors": 2, "frequency_cm-1": 26, "speed_km_per_s": 3.3, "lifetime_ps": 14, "percent_of_heat": 2.0}, {"branch": 3, "at": "q = (1/5, 1/5, 0)", "equivalent_wavevectors": 4, "frequency_cm-1": 30, "speed_km_per_s": 2.9, "lifetime_ps": 8.2, "percent_of_heat": 1.4}, {"branch": 2, "at": "q = (1/5, 1/5, 1/13)", "equivalent_wavevectors": 8, "frequency_cm-1": 28, "speed_km_per_s": 2.1, "lifetime_ps": 8.3, "percent_of_heat": 1.3}, {"branch": 1, "at": "q = (1/5, 1/5, 0)", "equivalent_wavevectors": 4, "frequency_cm-1": 16, "speed_km_per_s": 1.6, "lifetime_ps": 25, "percent_of_heat": 1.3}, {"branch": 3, "at": "q = (0, 0, 1/13)", "equivalent_wavevectors": 2, "frequency_cm-1": 34, "speed_km_per_s": 4.2, "lifetime_ps": 5.9, "percent_of_heat": 1.2}, {"branch": 2, "at": "q = (0, 1/5, 1/13)", "equivalent_wavevectors": 4, "frequency_cm-1": 19, "speed_km_per_s": 2.1, "lifetime_ps": 14, "percent_of_heat": 1.1}, {"branch": 1, "at": "q = (0, 1/5, 0)", "equivalent_wavevectors": 2, "frequency_cm-1": 10, "speed_km_per_s": 1.7, "lifetime_ps": 38, "percent_of_heat": 1.1}], "heat_capacity_weighted_anharmonic_linewidth_percent_of_frequency": 4.7, "cubic_forces_at_classical_thermal_displacements_percent_of_harmonic": 19, "four_phonon_percent_of_heat_carrying_phonons_scattering": 10, "tunnelling_percent_of_conductivity": 19}, "ground_state": {"method": "r²SCAN+U", "program": "dft", "energy_above_hull_meV_per_atom": 0, "magnetic_order": "antiferromagnetic"}, "notes_on_the_results": {"notes": ["The isotopes' scattering is by Tamura's formula, with each atom's density of modes from our own sum over 13,888 wavevectors, in place of phono3py's widths.", "The four-phonon rates are our own sum of the golden rule. Beside the quartic constants, their amplitude has the cubic ones in second order, which cancel much of the quartic term where stiff bonds swing.", "Resonances, which the three-phonon rates already count, are subtracted from the four-phonon ones, and a rate that then falls below zero is set to zero.", "The isotopically pure conductivity isn't given, since it's sensitive to the four-phonon rates. A mode whose rate is set to zero may be left with hardly any scattering but the isotopes'.", "The forces are those of the antiferromagnetic state that was calculated, at 0 K. Its spins or orbitals then have less symmetry than the crystal, so the fit averages the force constants over their domains, and misses the harmonic forces by 0.7%. Heat that the spins carry is left out, and so is their scattering of phonons. That scattering would lower the lattice's part, above all where the spins are disordered. In our test at 300 K, MnF₂, MnO and MnTe, and NiO and Fe₂O₃ with a U, came out at 0.7 to 1.4 times their measured conductivities, but Cr₂O₃ at 3.4 times.", "The conductivity would be 11% higher without four-phonon scattering, and 1% lower in the relaxation-time approximation.", "Our own correction for the longest sound waves, which phono3py's mesh samples poorly, gives 6% of the conductivity.", "The grains' walls are taken to scatter every phonon. The conductivity in grains includes 0.24 W/(m K) of tunnelling, which was calculated again with the walls' scattering added to the modes' widths. The values by axis within one grain include tunnelling.", "Tunnelling isn't calculated again for the mean value without four-phonon scattering, but is held at 0.24 W/(m K).", "By the fitted force constants, the lowest optical mode at Γ is 43 cm⁻¹, with 72% of its kinetic energy on Cs and 13% on F; and the lowest mode of the waves that double the cell, at q = (0, 0, 1/2), is 24 cm⁻¹, with 46% of its kinetic energy on Cs, 41% on F (26% on F1) and 12% on O. Under 40 cm⁻¹ the fit can be off by tens of cm⁻¹, and can hide a weak instability. A mode can be low because its atoms are heavy, so these shares needn't show which atom is held most loosely.", "At 300 K its phonons are strongly damped. Heat then also shifts their frequencies, which is left out, and can change the value by a third or more.", "A separate calculation of its harmonic spectrum, by frozen waves, found no imaginary mode at its own wavevectors."]}, "run_times": {"this_property": ["Drawing of randomly displaced supercells: 3 s on 4 vCPUs (AMD EPYC).", "r²SCAN+U single point, 34 runs (spin-polarised): from 51 s (144 atoms, 2 k-points) to 3.4 min (240 atoms, 2 k-points) on 16 vCPUs (AMD EPYC), summing to 57 min.", "PBEsol+U single point, 3 runs (48 atoms, spin-polarised): from 11 s (12 k-points) to 28 s (48 k-points) on 16 vCPUs (AMD EPYC), summing to 52 s.", "PBEsol+U search for the lowest filling of the orbitals (48 atoms, 3 k-points, spin-polarised, light settings): 36 s on 4 vCPUs (AMD EPYC).", "PBEsol+U relaxation (48 atoms, 12 k-points, spin-polarised, 8 steps): 35 s on 16 vCPUs (AMD EPYC).", "PBEsol+U single point with band energies, 2 runs (48 atoms, 48 k-points, spin-polarised): 51 s (bands at 40 k-points) and 92 s (bands at 61 k-points) on 16 vCPUs (AMD EPYC).", "PBEsol+U DFPT permittivity and Born charges with their ground state (48 atoms, 24 k-points, further k-points of its own for the field's response, spin-polarised): 2.2 min on 16 vCPUs (AMD EPYC).", "phono3py and our own script, phonon Boltzmann transport with three-phonon scattering and randomly sampled four-phonon processes, after a fit of force constants to given forces (24 atoms, 325 three-phonon q-points): 15 min on 16 vCPUs (AMD EPYC).", "Together these used 21 vCPU-hours."]}}